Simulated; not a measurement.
{"formula": "Cu2ZnSiSe2S2", "space_group": "C2", "property": "point defect", "of": {"defect": "Zn vacancy"}, "method": {"name": "r²SCAN supercell at one k-point, searched from several starting structures in PBEsol, corrected for its size, and set against HSE06's band edges", "program": "VASP 6.6.1, with our DFT code for the band edges and the permittivity, and pydefect 0.10.1 for the correction"}, "notes": ["Charges from +2 to −2 were calculated, in a supercell of 48 atoms whose images lie 10.1 Å apart. There, at one mean-value k-point, away from Γ, VASP relaxed 22 defect structures with PBEsol, and then, with r²SCAN, the best at each charge that the defect held. A relaxation stops, often at its first step in the second functional, once it is predicted to gain under 4 meV more in the first or 8 meV in the second, and that gain is counted. One that runs out of steps may have up to 50 meV left. The size correction (after Kumagai and Oba) uses a static permittivity of 9.2 to 10.2 by axis.", "At a charge of 0 or above, the vacancy's holes can bond the anions around it in many ways. So further starting structures brought those anions together, or moved one towards the empty site. The most promising new structures, if any, were also relaxed in r²SCAN, and count where it finds them clearly lower. A still lower one isn't ruled out.", "The remaining notes are on the crystal's structure and ground state.", "r²SCAN puts Cu's and Ag's filled d levels too high, so such a compound's gap is typically 0.6 to 1.1 eV too narrow, and can close."], "caution": "Some of these results are doubtful; see the notes after them.", "structure": {"cell": {"a": 12.006, "b": 5.363, "c": 5.373, "beta": 116.04}, "sites": [["Cu", "4c", 0.2502, 0, 0.2811], ["Zn", "2a", 0, 0.4911, 0], ["Si", "2b", 0, 0.0148, 0.5], ["Se", "4c", 0.1277, 0.7682, 0.8631], ["S", "4c", 0.1204, 0.2381, 0.3859]], "relaxed_in": "r²SCAN", "starting_structure": "a calculated one from the Open Quantum Materials Database"}, "values": {"host_band_gap_eV": 2.06, "stable_charges": [0, -1, -2], "further_charges_may_be_stable": true, "transition_levels": [{"charges": "0/-1", "above_valence_band_eV": null, "below_conduction_band_eV": null}, {"charges": "-1/-2", "above_valence_band_eV": 0.38, "below_conduction_band_eV": 1.67}], "formation_energy_with_fermi_level_at_valence_band_top_eV": {"0": null, "-1": 2.15, "-2": 2.53}, "formation_energy_with_fermi_level_in_mid_gap_eV": 0.48, "growth_for_these_energies": {"favours_the_defect": "most", "chemical_potentials_from_elements_at_0_K_eV": {"Zn": -1.08}, "in_equilibrium_with": ["the phases into which the crystal would decompose, in its place", "solid Cu₄Si from our own calculations", "solid ZnSe from the Materials Project", "solid Cu₃SiSe₄ from OQMD", "solid SiSe₂ (structure by analogy)"]}, "unpaired_electrons": {"-1": 1, "-2": 0}}, "ground_state": {"method": "r²SCAN", "program": "our DFT code", "energy_above_hull_meV_per_atom": 10, "magnetic_order": "none"}, "notes_on_the_results": {"notes": ["Aligned by the mean electrostatic potential, HSE06's valence-band top lies 0.66 eV below r²SCAN's, and its conduction-band bottom 0.15 eV above r²SCAN's, whose gap is 1.25 eV with the supercell's settings. Unless it is said below, a deep level stays put while those edges move, so its depth changes by that edge's shift.", "The level (0/−1) isn't given: a further hole may well be held like the one before it, but this method can't show how deeply. It isn't known whether the defect can turn positive. At a charge of −1 the hole has a wide orbital made of the band's own states, so that hole's energy is counted from the valence-band top, and moves with it from r²SCAN to HSE06.", "At a charge of −2, its 2 nearest S (at first 2.37 Å away) move by under 0.05 Å on average, and its 2 nearest Se (at first 2.47 Å away) move about 0.1 Å inwards. At a charge of −1, with one unpaired electron, its 2 nearest S (at first 2.37 Å away) move about 0.05 Å inwards, and its 2 nearest Se (at first 2.47 Å away) move about 0.1 Å inwards.", "These energies put the crystal 10 meV per atom above its competing phases of other formulas, which is within the functional's error, so it is taken as level with them, which narrows the chemical potentials' range or fixes them.", "The following capture's numbers are only for information, and aren't settled, since a carrier has a wide orbital, which so small a cell confines. At a charge of −1 the defect can capture an electron from the conduction-band bottom, which frees 1.67 eV. The atoms then move, by 0.8 amu^½ Å in mass-weighted distance, and give 0.07 eV to phonons, so the emission peaks at 1.61 eV. Of that relaxation, 0.05 eV is the correction for the cell's size, mostly for the ions' polarisation beyond it. The motion and its forces are only those within the cell. They relax too little within the cell for the phonons' energy to be told from noise, but by a classical estimate the band is 0.14 eV wide at half its height at 300 K. As it came, that energy is 30 meV, for a Huang–Rhys factor of 2.3, which is only for information. The two states' parabolas cross 9.4 eV up, which is the classical barrier to capture without light. Any error in HSE06's gap passes into these energies.", "These further numbers aren't settled. By r²SCAN's own states, at 0, −1 and −2, (0/−1) lies 0.01 eV inside the valence band. A carrier in a wide orbital is counted from its band edge there, and moves with it from r²SCAN to HSE06. The energy of so spread a hole depends on the cell. At its one k-point, the perfect crystal's highest filled level lies 0.19 eV below the valence-band top.", "These numbers aren't settled, and are only for information. With the Fermi level at the valence-band top, the formation energy came out at 2.04 eV or less at a charge of 0. A bound isn't a run's energy, but that of the next charge with a weakly bound carrier added.", "With the Fermi level less than 0.79 eV below the conduction-band bottom its energy is below zero, so it would form until it had pushed the Fermi level back."], "on_the_method": {"known_error": "This sort of defect wasn't checked systematically, but donors' levels deeper than 0.1 eV were 0.4 eV from measured ones on average, and anion vacancies' 0.6 eV; formation energies were 0.5 eV off for Schottky and Frenkel pairs, nearly all in halides, and a like calculation of neutral oxygen vacancies was 0.8 eV off."}}, "run_times": {"this_property": ["Our DFT code, r²SCAN single point (8 atoms, 60 k-points): 18 s on 4 vCPUs (AMD EPYC 7R13).", "Our DFT code, HSE06 single point with band energies (8 atoms, 5×5×5 k-mesh, bands at 2 k-points): 68 s on 16 vCPUs (AMD EPYC).", "Our DFT code, r²SCAN single point with band energies (8 atoms, 128 k-points, bands at 4 k-points): 18 s on 4 vCPUs (Intel Xeon 6975P-C).", "Our DFT code, r²SCAN DFPT Γ-point phonons, permittivity and Born charges with their ground state (8 atoms, 128 k-points, further k-points of its own for the field's response): 6 s on one H100 GPU.", "pydefect, finite-size charge corrections, 18 runs: 1 to 2 s each on 4 vCPUs, summing to 34 s.", "Its runs, timed or not, include those on the perfect crystal, and any on an element, but not those behind its hull of competing phases."]}}